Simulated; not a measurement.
{"formula": "SnS2", "space_group": "R-3m", "property": "orbital make-up of the electronic states", "method": {"name": "r²SCAN+rVV10, with Löwdin's projections of the states", "program": "our DFT code", "known_error": "In our tests on 61 crystals, our DFT code and VASP agreed within 0.05 eV on a centre and 1 point on a share nine times in ten, but another choice of orbitals often changes a share by 10 to 60% of itself, and typically moves a centre by 0.1 eV, or by 0.3 for an early metal's d and 0.7 for a metal's p."}, "notes": ["Our DFT code projects the states on free atoms' orbitals, made orthogonal by Löwdin's method, and our own script averages over energy, so counts and shares are approximate.", "A shell's centre is the mean energy of the middle 80% of its filled states, over all its element's atoms, and its marks are the means around their 10% and 90% points. Its count includes its share of the bonds, so a formally empty shell has one too.", "Energies are from the valence-band top, and states are counted down to −17 eV. A shell may have gaps between its marks, so its centre is a mean and needn't be a level. Weight in a distant band can pull a mark far out, and the centre too.", "The shares of the highest filled and the lowest empty state are means over any states that are degenerate with them. Those within 0.3 eV can differ, since a flatter band nearby can outweigh that state.", "The rest of the states lies in shells that aren't named, such as most elements' outer s, or in no orbital, as between the atoms.", "These states are calculated without spin–orbit coupling, which would split Sn 5p.", "The remaining notes are on the crystal's structure and ground state.", "The gap in r²SCAN+rVV10 is typically 20 to 30% too narrow, by our tests."], "values": {"filled_shells": {"Sn 5s": {"electrons_per_atom": 1.2, "centre_eV": -7.51, "lower_mark_eV": -13.5, "upper_mark_eV": -5.1}, "Sn 5p": {"electrons_per_atom": 2.0, "centre_eV": null, "lower_mark_eV": null, "upper_mark_eV": -1.8}, "S 3p": {"electrons_per_atom": 4.5, "centre_eV": -1.92, "lower_mark_eV": -5.2, "upper_mark_eV": -0.3}}, "shares_within_0.3_eV_of_the_valence_band_top_percent": {"S 3p": 97, "the rest": 2}, "shares_within_0.3_eV_of_the_conduction_band_bottom_percent": {"S 3p": 52, "Sn 5s": 38, "Sn 5p": 1, "the rest": 9}, "shares_of_the_highest_filled_state_percent": {"S 3p": 97, "the rest": 3}, "shares_of_the_lowest_empty_state_percent": {"S 3p": 51, "Sn 5s": 38, "Sn 5p": 2, "the rest": 10}}, "structure": {"cell": {"a": 3.661, "c": 53.7}, "sites": [["Sn", "3a", 0, 0, 0], ["Sn", "6c", 0, 0, 0.4445], ["S", "6c", 0, 0, 0.1385], ["S", "6c", 0, 0, 0.2494], ["S", "6c", 0, 0, 0.3606]], "relaxed_in": "r²SCAN+rVV10", "starting_structure": "a calculated one from the Materials Cloud three-dimensional crystals database, as copied in the data set Massive Atomic Diversity"}, "ground_state": {"method": "r²SCAN+rVV10", "program": "our DFT code", "energy_above_hull_meV_per_atom": 0, "magnetic_order": "none"}, "notes_on_the_results": {"notes": ["Part of Sn 5p lies far down, among the s bands, which pull its lower mark down to −12.7 eV, and can pull its centre too, which comes out at −5.60 eV, so neither is given as a value."]}, "run_times": {"this_property": ["Our DFT code, r²SCAN+rVV10 single point with density of states (9 atoms, 8×8×8 k-mesh, 18×18×18 k-mesh for the density of states): 37 s on 16 vCPUs (Intel Xeon)."]}}